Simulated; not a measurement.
{"formula": "Sr2ErMoO6", "space_group": "P2_1/c", "property": "phonon spectrum", "method": {"name": "harmonic phonons by finite displacements in r²SCAN+U", "program": "Our DFT code for the forces and phonopy 4.13 for the interpolation, with our own scripts for the force constants and sums", "known_error": "In our tests of r²SCAN on magnetic insulators, mostly with a U, the highest optical frequency at Γ, without any longitudinal shift, was typically 1% from the measured one and at worst 35% (17 crystals), and the entropy, which lacks the spins' part, up to 22% too low (4)."}, "notes": ["The force constants are from frozen waves at 8 distinct wavevectors, on a superlattice that is at least 11 Å across.", "The LO–TO splitting is from Born charges and ε∞ found by perturbation theory in our DFT code with PBEsol+U, on the crystal as relaxed in PBEsol+U, with a U of 4.38 eV on Mo, so the longitudinal modes and the highest frequency are less sure than the rest.", "The sums over the modes are given whether or not the crystal survives to each temperature, and leave out anharmonicity, thermal expansion and the spins' part.", "The sums also lack the part of the 4f electrons that are held in the core.", "An instability between the calculated wavevectors could be missed, as could a weak one to a uniform strain.", "The Debye temperature is that of a Debye spectrum with the same mean frequency, and can lie far from the usual one, which rests on the sound waves.", "The dispersion's lines are in the reciprocal axes of the conventional cell, and run from Γ up to the wave that doubles the primitive cell. A point with * is interpolated, which is least sure for the lowest branches, and can make a real mode imaginary. At ζ = 0 the longitudinal modes have their shift for that direction.", "Wavevectors q are in the reciprocal axes of the conventional cell.", "Our tests of these vibrations against measurement had no crystal with a partly filled 4f shell in the core.", "The remaining notes are on the crystal's structure and ground state.", "Er is calculated as trivalent, with its 4f electrons held in the core, so their moment and levels are left out. Its PAW file is pslibrary's, regenerated with an added f projector that was set by agreement with VASP.", "The gap in r²SCAN+U may be too narrow, but a U on Mo or W can also open a gap in a crystal that is really a metal.", "r²SCAN+U can choose the wrong magnetic order, or give one to a crystal that really has none.", "A U can give moments to a compound with one d electron that really has none, as it does the metal SrVO₃, and VO₂, whose ions really pair."], "values": {"has_imaginary_modes": false, "highest_frequency_cm-1": 790, "optical_frequencies_at_gamma_cm-1": [86, 88, 99, 103, 107, 108, 109, 112, 123, 124, 130, 139, 139, 141, 142, 148, 159, 167, 172, 184, 191, 192, 203, 206, 230, 239, 242, 251, 253, 262, 276, 283, 286, 311, 323, 329, 333, 347, 373, 380, 380, 391, 394, 419, 435, 510, 512, 517, 522, 523, 538, 540, 549, 584, 692, 763, 790], "frequencies_at_zone_boundary_cm-1": {"q = (0, 0, 1/2)": [60, 60, 62, 62, 99, 99, 106, 106, 112, 112, 118, 118, 125, 125, 140, 140, 151, 151, 157, 157, 179, 179, 191, 191, 193, 193, 211, 211, 241, 241, 260, 260, 265, 265, 281, 281, 315, 315, 345, 345, 368, 368, 389, 389, 406, 406, 429, 429, 515, 515, 516, 516, 539, 539, 571, 571, 693, 693, 778, 778], "q = (1/2, 1/2, 1/2)": [62, 62, 83, 83, 85, 85, 100, 100, 109, 109, 113, 113, 117, 117, 126, 126, 135, 135, 179, 179, 182, 182, 195, 195, 215, 215, 220, 220, 262, 262, 263, 263, 281, 281, 305, 305, 307, 307, 348, 348, 363, 363, 381, 381, 418, 418, 435, 435, 507, 507, 518, 518, 549, 549, 562, 562, 705, 705, 765, 765], "q = (1/2, 0, 0)": [64, 75, 78, 83, 84, 90, 98, 102, 104, 107, 111, 117, 128, 140, 141, 154, 161, 162, 174, 183, 184, 185, 187, 188, 196, 204, 204, 215, 234, 235, 239, 252, 278, 288, 296, 305, 313, 320, 336, 354, 355, 358, 372, 373, 413, 414, 441, 443, 506, 510, 541, 544, 547, 551, 559, 564, 745, 747, 755, 755], "q = (0, 1/2, 1/2)": [66, 66, 81, 81, 84, 84, 98, 98, 100, 100, 119, 119, 142, 142, 161, 161, 168, 168, 168, 168, 181, 181, 185, 185, 203, 203, 207, 207, 248, 248, 255, 255, 291, 291, 308, 308, 323, 323, 347, 347, 362, 362, 368, 368, 404, 404, 431, 431, 513, 513, 541, 541, 551, 551, 565, 565, 744, 744, 750, 750], "q = (1/2, 0, 1/2)": [77, 77, 78, 78, 93, 93, 94, 94, 102, 102, 120, 120, 132, 132, 140, 140, 155, 155, 174, 174, 180, 180, 184, 184, 206, 206, 211, 211, 246, 246, 251, 251, 266, 266, 311, 311, 323, 323, 341, 341, 351, 351, 373, 373, 427, 427, 437, 437, 510, 510, 517, 517, 547, 547, 572, 572, 738, 738, 760, 760], "q = (1/2, 1/2, 0)": [77, 77, 78, 78, 89, 89, 95, 95, 101, 101, 107, 107, 118, 118, 128, 128, 172, 172, 173, 173, 181, 181, 193, 193, 212, 212, 220, 220, 247, 247, 279, 279, 287, 287, 302, 302, 313, 313, 350, 350, 356, 356, 372, 372, 425, 425, 432, 432, 517, 517, 535, 535, 542, 542, 562, 562, 716, 716, 760, 760], "q = (0, 1/2, 0)": [78, 78, 83, 83, 86, 86, 90, 90, 101, 101, 121, 121, 132, 132, 147, 147, 157, 157, 174, 174, 178, 178, 187, 187, 199, 199, 225, 225, 237, 237, 264, 264, 284, 284, 301, 301, 324, 324, 351, 351, 360, 360, 378, 378, 404, 404, 433, 433, 510, 510, 527, 527, 551, 551, 568, 568, 731, 731, 757, 757]}, "dispersion_cm-1": {"(ζ, 0, 0)": {"ζ = 0": [0, 0, 0, 88, 89, 99, 103, 107, 109, 109, 112, 123, 124, 130, 139, 139, 141, 145, 148, 159, 167, 172, 189, 191, 203, 205, 222, 230, 242, 251, 253, 257, 267, 276, 283, 286, 311, 323, 329, 337, 373, 380, 380, 391, 394, 417, 419, 435, 511, 512, 522, 523, 527, 538, 549, 584, 692, 695, 763, 790], "ζ = 1/4*": [46, 58, 79, 86, 92, 94, 97, 100, 108, 109, 116, 123, 128, 134, 136, 143, 144, 155, 157, 160, 167, 184, 188, 199, 203, 210, 210, 222, 241, 245, 249, 253, 270, 283, 286, 294, 315, 324, 333, 345, 362, 365, 370, 384, 405, 425, 431, 433, 512, 513, 524, 530, 534, 540, 570, 576, 711, 711, 763, 782], "ζ = 1/2": [64, 75, 78, 83, 84, 90, 98, 102, 104, 107, 111, 117, 128, 140, 141, 154, 161, 162, 174, 183, 184, 185, 187, 188, 196, 204, 204, 215, 234, 235, 239, 252, 278, 288, 296, 305, 313, 320, 336, 354, 355, 358, 372, 373, 413, 414, 441, 443, 506, 510, 541, 544, 547, 551, 559, 564, 745, 747, 755, 755]}, "(0, ζ, 0)": {"ζ = 0": [0, 0, 0, 86, 89, 99, 105, 107, 109, 112, 113, 124, 126, 130, 139, 141, 141, 142, 148, 159, 167, 183, 184, 191, 192, 206, 230, 231, 239, 251, 252, 253, 262, 276, 283, 296, 311, 329, 333, 347, 373, 380, 380, 390, 391, 394, 419, 441, 510, 515, 517, 523, 536, 540, 549, 584, 689, 692, 763, 790], "ζ = 1/4*": [45, 52, 74, 80, 90, 92, 98, 103, 107, 110, 120, 125, 128, 130, 132, 132, 146, 153, 166, 168, 169, 182, 184, 193, 201, 206, 219, 234, 240, 247, 255, 268, 271, 280, 287, 297, 305, 333, 343, 352, 362, 371, 381, 388, 390, 402, 428, 438, 511, 513, 525, 531, 537, 540, 554, 582, 704, 709, 758, 784], "ζ = 1/2": [78, 78, 83, 83, 86, 86, 90, 90, 101, 101, 121, 121, 132, 132, 147, 147, 157, 157, 174, 174, 178, 178, 187, 187, 199, 199, 225, 225, 237, 237, 264, 264, 284, 284, 301, 301, 324, 324, 351, 351, 360, 360, 378, 378, 404, 404, 433, 433, 510, 510, 527, 527, 551, 551, 568, 568, 731, 731, 757, 757]}, "(0, 0, ζ)": {"ζ = 0": [0, 0, 0, 86, 88, 99, 103, 108, 109, 109, 112, 123, 130, 137, 139, 139, 141, 143, 148, 159, 167, 172, 183, 191, 199, 203, 225, 230, 242, 249, 251, 253, 271, 276, 283, 286, 319, 323, 329, 335, 371, 380, 380, 391, 394, 406, 419, 435, 512, 513, 522, 523, 538, 540, 549, 584, 671, 692, 763, 790], "ζ = 1/4*": [32, 33, 61, 80, 81, 97, 101, 104, 107, 116, 116, 126, 130, 138, 142, 142, 143, 144, 147, 164, 164, 175, 184, 190, 198, 205, 213, 224, 240, 247, 254, 256, 269, 271, 282, 284, 316, 318, 338, 341, 370, 373, 385, 392, 396, 414, 415, 436, 513, 513, 518, 520, 538, 540, 558, 581, 680, 695, 767, 787], "ζ = 1/2": [60, 60, 62, 62, 99, 99, 106, 106, 112, 112, 118, 118, 125, 125, 140, 140, 151, 151, 157, 157, 179, 179, 191, 191, 193, 193, 211, 211, 241, 241, 260, 260, 265, 265, 281, 281, 315, 315, 345, 345, 368, 368, 389, 389, 406, 406, 429, 429, 515, 515, 516, 516, 539, 539, 571, 571, 693, 693, 778, 778]}}, "density_of_states": {"bin_width_cm-1": 40, "percent_of_modes": [0, 5, 14, 11, 11, 7, 8, 7, 6, 5, 6, 0, 4, 7, 3, 0, 0, 2, 3, 2]}, "mean_frequency_cm-1": 297, "mean_frequency_by_element_cm-1": {"Sr": 127, "Er": 149, "Mo": 260, "O": 384}, "debye_temperature_of_the_mean_frequency_K": 569, "widest_gap_cm-1": 87, "branch_groups": [{"branches": 48, "range_cm-1": [0, 443], "kinetic_energy_percent": {"O": 51, "Sr": 25, "Er": 12, "Mo": 12}}, {"branches": 8, "range_cm-1": [504, 584], "kinetic_energy_percent": {"O": 96}}, {"branches": 4, "range_cm-1": [671, 790], "kinetic_energy_percent": {"O": 96}}], "zero_point_energy_meV_per_atom": 55.2, "vibrational_free_energy_meV_per_atom": {"50 K": 55, "100 K": 53, "200 K": 41, "298 K": 20, "600 K": -81, "1000 K": -273}, "vibrational_entropy_J_per_K_mol_atoms": {"50 K": 1.9, "100 K": 6.8, "200 K": 16.3, "298 K": 23.9, "600 K": 39.5, "1000 K": 51.8}, "isochoric_heat_capacity_J_per_K_mol_atoms": {"50 K": 4.3, "100 K": 10.3, "200 K": 17.2, "298 K": 20.5, "600 K": 23.6, "1000 K": 24.4}, "isochoric_specific_heat_at_298_K_J_per_g_K": 0.383, "mean_on_site_force_constant_N_per_m": {"Sr": 102, "Er": 274, "Mo": 486, "O": 170}, "rms_displacement_along_one_axis_at_298_K_Å": {"Sr": 0.089, "Er": 0.062, "Mo": 0.056, "O": 0.092}, "rms_displacement_along_one_axis_at_0_K_Å": {"Sr": 0.042, "Er": 0.029, "Mo": 0.03, "O": 0.06}, "rms_displacement_by_axis_at_298_K_Å": {"Sr": {"a": 0.088, "b": 0.092, "c": 0.088}, "Er": {"a": 0.061, "b": 0.062, "c": 0.062}, "Mo": {"a": 0.055, "b": 0.057, "c": 0.056}, "O": {"a": 0.09, "b": 0.094, "c": 0.093}}}, "structure": {"cell": {"a": 5.75, "b": 5.797, "c": 10.004, "beta": 124.53}, "sites": [["Sr", "4e", 0.2561, 0.0351, 0.7522], ["Er", "2a", 0, 0, 0], ["Mo", "2d", 0.5, 0, 0.5], ["O", "4e", 0.1916, 0.018, 0.2622], ["O", "4e", 0.2623, 0.6907, 0.0329], ["O", "4e", 0.3426, 0.2191, 0.0389]], "relaxed_in": "r²SCAN+U (U = 2.7 eV on Mo)", "starting_structure": "a calculated one from the Materials Project"}, "ground_state": {"method": "r²SCAN+U", "program": "our DFT code", "energy_above_hull_meV_per_atom": 0, "magnetic_order_without_4f_moments": "ferromagnetic"}, "notes_on_the_results": {"notes": ["The optical frequencies at Γ are without the shift of the longitudinal modes, which takes none above the highest.", "The zone's boundary is listed only where a wave doubles the cell. The softest mode there has 38% of its kinetic energy on Sr, 36% on Er, 13% on Mo and 13% on O, and moves the atoms mostly along b.", "The forces are those of its calculated ferromagnetic order at 0 K."]}, "run_times": {"this_property": ["Our DFT code, r²SCAN+U single point, 145 runs (spin-polarised): from 28 s (20 atoms, 192 k-points) to 4.5 min (40 atoms, 96 k-points) on 16 vCPUs (AMD EPYC), summing to 6.3 h.", "Our DFT code, PBEsol+U single point, 4 runs (20 atoms, spin-polarised): from 11 s (24 k-points, light settings) to 39 s (36 k-points) on 4 vCPUs (AMD EPYC), summing to 96 s.", "Our DFT code, PBEsol+U single point, 2 runs (20 atoms, spin-polarised): 28 s (150 k-points) and 41 s (192 k-points) on 16 vCPUs (AMD EPYC).", "Our DFT code, PBEsol+U search for the lowest filling of the orbitals, 2 runs (20 atoms, spin-polarised, light settings): 10 s (12 k-points) and 2.5 min (8 k-points) on 4 vCPUs (AMD EPYC).", "Our DFT code, PBEsol+U relaxation (20 atoms, 72 k-points, spin-polarised, 7 steps): 77 s on 16 vCPUs (AMD EPYC).", "Our DFT code, PBEsol+U single point with band energies, 3 runs (20 atoms, 150 k-points, spin-polarised): from 31 s (bands at 35 k-points) to 60 s (bands at 162 k-points) on 16 vCPUs (AMD EPYC), summing to 2.0 min.", "Our DFT code, PBEsol+U DFPT permittivity and Born charges with their ground state (20 atoms, 90 k-points, 360-point k-mesh for the field's response in a reduced basis, spin-polarised): 6.6 min on 16 vCPUs (AMD EPYC).", "phonopy, phonon spectrum and thermal properties from given force constants (20 atoms): 6 s on 4 vCPUs (AMD EPYC).", "phonopy, phonon density of states from given force constants (20 atoms): 3 s on 4 vCPUs (AMD EPYC).", "phonopy, phonon dispersion from given force constants (20 atoms): 2 s on 4 vCPUs (AMD EPYC).", "Together these used 104 vCPU-hours."]}}